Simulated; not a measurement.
{"formula": "GeF3", "space_group": "Fm-3m", "property": "band gap under pressure", "method": {"name": "r²SCAN, from cells of slightly less and more volume with the shape and atoms relaxed, at 0 K", "program": "dft", "known_error": "In our tests of r²SCAN on nine mostly stiff crystals without moments, the gap's dE/d ln V was on average 1.0 eV from the measured one and its dE/dP 7 meV per GPa, though a soft crystal's error per GPa can be many times that."}, "notes": ["The remaining notes are on the crystal's structure and ground state.", "The gap of a halide in r²SCAN is typically 25 to 35% too narrow, by our tests."], "caution": "The crystal's structure or ground state is in some doubt; see the notes after the results.", "structure": {"cell": {"a": 8.053}, "sites": [["Ge", "4a", 0, 0, 0], ["Ge", "4b", 0.5, 0.5, 0.5], ["F", "24e", 0.2241, 0, 0]], "relaxed_in": "r²SCAN", "starting_structure": "a calculated one, made by putting other elements into a structure from the Materials Project or the Crystallography Open Database and relaxing it with the learned potential PET-OMat"}, "values": {"gap_slope_with_pressure_meV_per_GPa": -67.5, "gap_slope_with_log_volume_eV": 4.69, "least_direct_gap_slope_with_log_volume_eV": 4.5, "hydrostatic_bulk_modulus_GPa": 69.5}, "ground_state": {"method": "r²SCAN", "program": "dft", "energy_above_hull_meV_per_atom": 34, "band_gap_eV": 4.28, "magnetic_order": "none"}, "notes_on_the_results": {"notes": ["With 2% less and more volume (steps of 0.02 in ln V), and the shape and atoms relaxed, the pressure changes by +1.46 and −1.32 GPa, which is a bulk modulus of 69.5 GPa.", "The r²SCAN gap changes by −96 meV when squeezed and by +91 meV when stretched, so dE/d ln V is 4.69 eV and dE/dP is −67.5 meV per GPa.", "The least direct gap changes by −93 meV when squeezed and by +87 meV when stretched, so its dE/d ln V is 4.50 eV and its dE/dP is −64.7 meV per GPa.", "The remaining notes are on the crystal's structure and ground state.", "Only estimates put some other structures of this formula higher, so one may still be lower. They rest partly on a stored DFT result in the DFT code's r²SCAN+rVV10, shifted by a fit to the scale of the DFT code's r²SCAN, and partly on a structure that a learned potential relaxed, and DFT didn't."]}, "run_times": {"this_property": ["r²SCAN relaxation in a fixed cell, 3 runs (8 atoms, 7×7×7 k-mesh): from 8 s (1 step) to 9 s (3 steps) on 4 vCPUs (AMD EPYC), summing to 25 s.", "r²SCAN single point with band energies, 3 runs (8 atoms, 4×4×4 k-mesh, bands at 24 k-points): 6 to 7 s each on 4 vCPUs (AMD EPYC), summing to 19 s.", "Together these used 2.9 vCPU-minutes."]}}